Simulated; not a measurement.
{"formula": "CoGeS", "space_group": "P2_1", "property": "band gap under pressure", "method": {"name": "r²SCAN, from cells of slightly less and more volume with the shape and atoms relaxed, at 0 K", "program": "dft", "known_error": "In our tests of r²SCAN on nine mostly stiff crystals without moments, the gap's dE/d ln V was on average 1.0 eV from the measured one and its dE/dP 7 meV per GPa, though a soft crystal's error per GPa can be many times that."}, "caution": "Some of these results are doubtful; see the notes after them.", "values": {"gap_slope_with_pressure_meV_per_GPa": 3.8, "gap_slope_with_log_volume_eV": -0.52, "least_direct_gap_slope_with_log_volume_eV": -0.86, "hydrostatic_bulk_modulus_GPa": 137}, "structure": {"cell": {"a": 5.759, "b": 5.674, "c": 5.81, "beta": 115.2}, "sites": [["Co", "2a", 0.2108, 0, 0.4768], ["Co", "2a", 0.2444, 0.4979, 0.9496], ["Ge", "2a", 0.155, 0.1349, 0.0738], ["Ge", "2a", 0.3473, 0.6323, 0.384], ["S", "2a", 0.16, 0.3692, 0.5739], ["S", "2a", 0.3499, 0.8744, 0.8798]], "relaxed_in": "r²SCAN", "starting_structure": "a calculated one from the Alexandria database"}, "ground_state": {"method": "r²SCAN", "program": "dft", "energy_above_hull_meV_per_atom": 20, "band_gap_eV": 0.5, "magnetic_order": "none"}, "notes_on_the_results": {"notes": ["With 2% less and more volume (steps of 0.02 in ln V), and the shape and atoms relaxed, the pressure changes by +2.87 and −2.61 GPa, which is a bulk modulus of 137 GPa. Each 1% of volume changes a by 0.32%, b by 0.32% and c by 0.31%, and the angles too.", "The r²SCAN gap changes by +10 meV when squeezed and by −11 meV when stretched, so dE/d ln V is −0.52 eV and dE/dP is 3.8 meV per GPa.", "The least direct gap changes by +17 meV when squeezed and by −17 meV when stretched, so its dE/d ln V is −0.86 eV and its dE/dP is 6.3 meV per GPa.", "A slope of under 1 eV in the volume is within the method's error, so even its sign is unsure.", "The remaining notes are on the crystal's structure and ground state.", "In r²SCAN, a gap as narrow as this crystal's is often half the real one, or less."]}, "run_times": {"this_property": ["r²SCAN relaxation in a fixed cell, 7 runs (12 atoms, 252 k-points): from 12 s (2 steps) to 32 s (5 steps) on 16 vCPUs (AMD EPYC), summing to 2.8 min.", "r²SCAN single point with band energies, 3 runs (12 atoms, bands at 100 k-points): from 9 s (150 k-points) to 13 s (128 k-points) on 16 vCPUs (AMD EPYC), summing to 35 s.", "Together these used 54 vCPU-minutes."]}}